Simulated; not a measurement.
{"formula": "Rh4PdZn5", "space_group": "P4/mmm", "property": "optical response and colour of a metal", "method": {"name": "r²SCAN", "program": "dft", "known_error": "In our tests on 21 metals, its reflectance near 633 nm missed the measured one by 4 percentage points in the median, but by 19 to 28 in copper, TiN and AuAl₂, and in an earlier test by 38 in VN."}, "notes": ["The spectrum is that of independent particles, without local fields or spin–orbit coupling. The free electrons' damping isn't calculated, but taken as 0.1 eV. The transitions between bands are smeared by 0.1 eV, and their lifetimes, which would smooth peaks and dips, are left out.", "A reflectance is a flat surface's at normal incidence, and the colour is that of its mirror reflection in daylight. They and ε are means over polarisations. The film is free-standing and has that mean ε, and the sunlight is AM1.5G. The sphere is far smaller than the wavelength, and a value for a range is a mean over photon energy.", "The lowest plasmon is taken as the first energy at which ε₁ rises through zero with an ε₂ under 2, or under 5 if that zero is sharp. The strongest peak of energy loss can lie far higher. Over 8 eV ε₁ often grazes zero, so the plasmon can be many eV wide, and another zero could have counted. Its energy hasn't been tested against measurement."], "structure": {"cell": {"a": 2.994, "c": 14.954}, "sites": [["Rh", "2g", 0, 0, 0.2018], ["Rh", "2g", 0, 0, 0.4011], ["Pd", "1a", 0, 0, 0], ["Zn", "1d", 0.5, 0.5, 0.5], ["Zn", "2h", 0.5, 0.5, 0.1045], ["Zn", "2h", 0.5, 0.5, 0.3016]], "relaxed_in": "r²SCAN", "starting_structure": "a calculated one from the Alexandria database"}, "values": {"unscreened_plasma_energy_of_free_electrons_eV": 6.17, "least_unscreened_plasma_energy_over_polarisations_eV": 5.37, "polarisation_of_plasmon_and_onset": "across c", "lowest_plasmon_eV": 19.13, "interband_onset_eV": null, "reflectance_percent": {"450 nm": 52, "550 nm": 51, "633 nm": 50, "650 nm": 51}, "permittivity_at_633_nm": {"ε1": -1.3, "ε2": 15}, "interband_ε2": {"0.5 eV": 48, "0.75 eV": 25, "1 eV": 15, "1.25 eV": 13, "1.5 eV": 13, "2 eV": 14, "3 eV": 11, "5 eV": 5.0}, "plasmonic_quality_−ε1/ε2_at_633_nm": 0.09, "colour_CIELAB": {"L*": 77, "a*": -1, "b*": -1, "C*": 1}, "sunlight_absorbed_by_an_opaque_piece_percent": 37, "daylight_through_a_10_nm_film_percent": 29, "width_of_hyperbolic_range_eV": 0.0, "absorption_of_a_small_sphere_in_water_um2_per_um3": {"400 to 700 nm": 20, "700 to 1350 nm": 7.2}, "mean_interband_ε2_from_800_to_2500_nm": 21}, "ground_state": {"method": "r²SCAN", "program": "dft", "energy_above_hull_meV_per_atom": 1, "magnetic_order": "none"}, "notes_on_the_results": {"notes": ["The free electrons' plasma energy is 6.17 eV (6.5 across c and 5.4 along c). The plasmon is given for light polarised across c, where the crystal conducts best. That polarisation's ε₁ first rises through zero at 4.45 eV, but with an ε₂ of 5.2 that is too damped to count as a plasmon. The lowest zero that is sharp, or has little loss, is the plasmon at 19.13 eV.", "Up to 8 eV, the mean ε₂ of the transitions between bands has a local peak of 7.1 at 5.7 eV. For light polarised across c, the ε₂ of the transitions between bands is already over 1 at 0.3 eV, the lowest energy that is looked at, so no onset is given. A clear window, in which it stays under 1 just above the plasmon, is looked for only where the plasmon lies under 5 eV.", "Between 0.5 and 5 eV, a small sphere of it in water absorbs with its most prominent peak at 4.32 eV, where its cross-section for each volume is 69 μm² per μm³ and ε is −1.3 + 5.2i for the polarisation that absorbs most. The sphere's plasmon needs ε₁ near −3.5 and a small ε₂.", "From 5.89 eV to 6.19 eV, ε₁ is negative for one polarisation and positive for another, and that is the widest of several such stretches. But to count as hyperbolic it has to be larger in size than ε₂ in both, and no such range is 0.05 eV wide. Within that stretch it comes nearest at 6.01 eV, where ε is −0.26 + 5.9i across c and 0.25 + 5.6i along c."]}, "run_times": {"this_property": ["r²SCAN single point with independent-particle optics (10 atoms, 400 k-points, 144 bands, k·p interpolation between the k-points): 2.0 min on 4 vCPUs (AMD EPYC)."]}}